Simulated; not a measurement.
{"formula": "BaPtAuSb2", "space_group": "P2_1/m", "property": "Bader charges", "method": {"name": "r²SCAN+rVV10, with Bader's analysis of the density", "program": "our DFT code", "known_error": "In our tests on over 100 crystals, our DFT code's and VASP's mean charges of an element differed by 0.01 e in the median, and by about 0.3 e at most, in perchlorates, where our DFT code's match a calculation with all the electrons."}, "notes": ["Sites are numbered by element in the order of the structure's list, and are given only where an element's atoms differ by 0.05 e or more.", "A Bader charge is not an oxidation state: in a salt it's usually smaller, and in an alloy it also counts how the atoms share the space.", "Our own script averages the atoms' charges, and gives any maximum of the density on a bond between two like atoms of a non-metal or metalloid to those atoms.", "Electrons between the atoms, as in an electride, count as an atom's unless the density has a maximum there.", "The values leave out spin–orbit coupling."], "values": {"mean_charges_e": {"Ba": 1.32, "Pt": -0.89, "Au": -0.82, "Sb": 0.19}, "charges_of_unlike_sites_e": {"Sb1": 0.34, "Sb2": 0.04}, "mean_basin_volumes_Å3": {"Ba": 25.9, "Pt": 24.3, "Au": 26.6, "Sb": 24.7}}, "structure": {"cell": {"a": 4.923, "b": 4.766, "c": 10.767, "beta": 91.54}, "sites": [["Ba", "2e", 0.2417, 0.25, 0.2419], ["Pt", "2e", 0.8165, 0.25, 0.0021], ["Au", "2e", 0.2536, 0.25, 0.6384], ["Sb", "2e", 0.303, 0.25, 0.893], ["Sb", "2e", 0.7495, 0.25, 0.5006]], "relaxed_in": "r²SCAN+rVV10", "starting_structure": "a calculated one from the Open Quantum Materials Database"}, "ground_state": {"method": "r²SCAN+rVV10", "program": "our DFT code", "energy_above_hull_meV_per_atom": 95, "magnetic_order": "none"}, "run_times": {"this_property": ["Our DFT code, r²SCAN+rVV10 single point with Bader charges (10 atoms, 360 k-points): 24 s on 16 vCPUs (Intel Xeon)."]}}